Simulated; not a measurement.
{"formula": "Rb3CeY2S6", "space_group": "C2/m", "property": "electric field gradients and quadrupole couplings", "method": {"name": "r²SCAN+rVV10", "program": "dft", "known_error": "In our tests on 74 crystals, none a known magnet or with a U, 83 quadrupole couplings lay typically 10% from the measured ones, but small ones can be far off, and in four salts with nearly degenerate d orbitals Fe's Mössbauer splittings were mostly 1.6 to 3 times too large."}, "notes": ["The gradients are for atoms at rest. Vzz is the tensor's principal value of largest size. A coupling is the size of eQVzz/h, for the isotope's tabulated quadrupole moment Q (Stone, IAEA, INDC(NDS)-0833, 2021). A site's number counts its element's sites in the structure's order.", "Spin–orbit coupling is left out, which can move the gradients at and beside Ce. In our tests it moved some heavy elements' by next to nothing, and Bi's in Bi₂Se₃ by over half.", "The gradients are those of the magnetic state, whose order, uneven filling of the orbitals or slight distortion can give a site a gradient or an asymmetry that the structure's symmetry forbids. Where it makes a site's atoms differ, the largest is given. An NQR line leaves out the hyperfine field of that order, which would split it.", "The remaining notes are on the crystal's structure and ground state.", "r²SCAN leaves the 4f electron of trivalent Ce at the Fermi level, which can make an insulator a metal. A partly filled 4f shell has several states in r²SCAN, and a calculation can end in one that is up to 0.1 eV per atom above the lowest.", "Beside the open 4f shell of trivalent Ce, Eu or Yb, the gap in r²SCAN+rVV10 usually opens at the 4f levels, and was 4 to 8 times too narrow in our tests on five oxides.", "r²SCAN+rVV10 can choose the wrong magnetic order, or give one to a crystal that really has none."], "caution": "The crystal's structure or ground state is in some doubt; see the notes after the results.", "structure": {"cell": {"a": 7.125, "b": 12.339, "c": 7.967, "beta": 107.36}, "sites": [["Rb", "2a", 0, 0, 0], ["Rb", "4g", 0, 0.3354, 0], ["Ce", "2d", 0, 0.5, 0.5], ["Y", "4h", 0, 0.1669, 0.5], ["S", "4i", 0.2222, 0, 0.6951], ["S", "8j", 0.2369, 0.3286, 0.6959]], "relaxed_in": "r²SCAN+rVV10", "starting_structure": "a calculated one from the Alexandria database"}, "values": {"sites": {"Rb1": {"Vzz_1e21_V_per_m2": -6.39, "asymmetry": 0.02, "Vzz_axis": "at 38° to its shortest bond (to S)", "isotope": "87Rb", "quadrupole_coupling_size_MHz": 20.6, "highest_NQR_line_MHz": 10.3}, "Rb2": {"Vzz_1e21_V_per_m2": -6.27, "asymmetry": 0.01, "Vzz_axis": "at 44° to its shortest bond (to S)", "isotope": "87Rb", "quadrupole_coupling_size_MHz": 20.2, "highest_NQR_line_MHz": 10.1}, "Ce": {"Vzz_1e21_V_per_m2": null}, "Y": {"Vzz_1e21_V_per_m2": 2.13, "asymmetry": 0.02}, "S1": {"Vzz_1e21_V_per_m2": -0.94, "asymmetry": 0.38, "isotope": "33S", "quadrupole_coupling_size_MHz": 1.57, "highest_NQR_line_MHz": 0.806}, "S2": {"Vzz_1e21_V_per_m2": -0.93, "asymmetry": 0.33, "isotope": "33S", "quadrupole_coupling_size_MHz": 1.56, "highest_NQR_line_MHz": 0.792}}}, "ground_state": {"method": "r²SCAN+rVV10", "program": "dft", "energy_above_hull_meV_per_atom": 4, "magnetic_order": "ferromagnetic", "kind_of_order_is_decided_in_this_method": false}, "notes_on_the_results": {"notes": ["In 10²¹ V/m², Vzz comes out as +5.75 (asymmetry 0.03) at Ce. That isn't given as a value, since the f shell may be partly filled, and this calculation can't be relied on for which of its orbitals are filled.", "The remaining notes are on the crystal's structure and ground state.", "The magnetic order is undecided, since the lowest states are too close to rank with confidence. The spins lie 7.1 Å or more apart and hardly couple, so they would be paramagnetic at all but the lowest temperatures."]}, "run_times": {"this_property": ["r²SCAN+rVV10 single point with electric field gradients (12 atoms, 162 k-points, spin-polarised): 53 s on 16 vCPUs (Intel Xeon)."]}}